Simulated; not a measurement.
{"formula": "Y2Pd3AuSi4", "space_group": "P-4m2", "property": "relaxed structure and formation energy", "method": {"name": "r²SCAN", "program": "dft", "known_error": "On alloys and other crystals with few anions or none in our tests, it missed measured formation enthalpies by 0.05 eV per atom and volumes by 1.5% on average. Its competing phases and elements may have used any of our builds. Put on one zero, their energies agreed within 0.13 meV per atom in nine of ten, but about one magnetic run in fifty ended in another state."}, "notes": ["A learned potential took the relaxation's first steps, and DFT finished it. No distortion of lower symmetry was looked for, except any that an order of spins or orbitals brings, so the crystal may be unstable against one.", "The values with spin–orbit coupling rest on a further run, with no atom moved. All the others leave it out.", "The hull is built from a list of measured and predicted phases of these elements, in the same method. Most of those were relaxed by a learned potential and then loosely by DFT, which in a few left the potential's cell as it was.", "In our tests the cohesive energies of 22 transition metals missed by 0.4 eV per atom on average, and a compound carries its elements' errors in proportion.", "The states at the Fermi level are averaged over about 0.1 eV.", "A label such as Pd1 counts that element's sites, in the structure's order.", "The formation energy is relative to hcp Y (ferromagnetic in r²SCAN, unlike the real metal; the moments lower that metal by about 40 meV per Y atom), fcc Pd (ferromagnetic in r²SCAN, unlike the real metal; the moments lower that metal by about 10 meV per Pd atom), fcc Au and diamond Si.", "Our list of phases has no other structure of this formula, so none was compared."], "values": {"formation_energy_eV_per_atom": -0.892, "energy_above_hull_meV_per_atom": 0, "cohesive_energy_eV_per_atom": 5.16, "band_gap_eV": 0.0, "states_at_fermi_level_per_eV_per_atom": 0.36, "unenhanced_sommerfeld_coefficient_mJ_per_K2_per_mol_of_atoms": 0.84, "density_g_per_cm3": 7.75, "volume_Å3_per_atom": 17.29, "magnetic_order": "none", "formation_energy_with_spin_orbit_eV_per_atom": -0.897, "band_gap_with_spin_orbit_eV": 0.0, "states_at_fermi_level_with_spin_orbit_per_eV_per_atom": 0.36, "dimensions_of_bonding": 3, "is_polar": false, "nearest_neighbours_Å": {"Si–Si": 2.31, "Pd–Si": 2.45, "Au–Si": 2.5, "Y–Si": 3.15}, "neighbours": {"Y": "8 Si (4 at 3.15 and 4 at 3.16 Å), 6 Pd (4 at 3.23 and 2 at 3.28 Å) and 2 Au at 3.28 Å [1 more Si at 3.78 Å]", "Pd1 and Pd2": "4 Si at 2.45 Å, 4 Pd at 2.94 Å and 4 Y at 3.23 Å", "Pd3": "4 Si at 2.50 Å, 4 Au at 2.94 Å and 4 Y at 3.28 Å", "Au": "4 Si at 2.50 Å, 4 Pd at 2.94 Å and 4 Y at 3.28 Å", "Si1": "1 Si at 2.31 Å, 2 Pd at 2.50 Å, 2 Au at 2.50 Å and 4 Y at 3.15 Å", "Si2": "1 Si at 2.31 Å, 4 Pd at 2.45 Å and 4 Y at 3.16 Å [1 more Y at 3.78 Å]"}, "lowest_mixture_of_other_formulas": [{"formula": "YPd2Si2", "space_group": "I4/mmm", "share_of_atoms": 0.5, "formation_energy_eV_per_atom": -0.976, "structure_is_from": "the Materials Project"}, {"formula": "YPdAuSi2", "space_group": "I-4m2", "share_of_atoms": 0.5, "formation_energy_eV_per_atom": -0.805, "structure_is_from": "OQMD"}], "energy_above_that_mixture_meV_per_atom": -1}, "structure": {"cell": {"a": 4.152, "c": 10.029}, "sites": [["Y", "2g", 0, 0.5, 0.2473], ["Pd", "1a", 0, 0, 0], ["Pd", "1b", 0.5, 0.5, 0], ["Pd", "1c", 0.5, 0.5, 0.5], ["Au", "1d", 0, 0, 0.5], ["Si", "2g", 0, 0.5, 0.6395], ["Si", "2g", 0, 0.5, 0.8699]], "relaxed_in": "r²SCAN", "before_relaxation": {"source": "a guess, made by putting other elements into another crystal's structure, and relaxing or resizing it with learned potentials", "space_group": "P-4m2", "cell": {"a": 4.138, "c": 10.058}, "sites": [["Y", "2g", 0, 0.5, 0.2478], ["Pd", "1a", 0, 0, 0], ["Pd", "1b", 0.5, 0.5, 0], ["Pd", "1c", 0.5, 0.5, 0.5], ["Au", "1d", 0, 0, 0.5], ["Si", "2g", 0, 0.5, 0.6401], ["Si", "2g", 0, 0.5, 0.8688]]}}, "notes_on_the_results": {"notes": ["The relaxed crystal is itself among the listed phases, one built by analogy with a form of Eu₂Pd₃AuSi₄.", "No lower state came from starting with parallel spins."]}, "run_times": {"relaxation_and_ground_state": ["The learned potential PET-MAD, first guess at the structure, which DFT may not use (10 atoms): 15 s on 4 vCPUs (AMD EPYC).", "r²SCAN single point, 5 runs (10 atoms): from 10 s (196 k-points, light settings) to 26 s (576 k-points) on 4 vCPUs (AMD EPYC), summing to 90 s.", "r²SCAN relaxation (10 atoms, 256 k-points, 5 steps): 10 s on 16 vCPUs (AMD EPYC).", "r²SCAN single point with band energies (10 atoms, 256 k-points, bands at 144 k-points): 10 s on 16 vCPUs (AMD EPYC).", "r²SCAN single point with density of states (10 atoms, 147 k-points, 1,176-point k-mesh for the density of states): 15 s on 4 vCPUs (AMD EPYC).", "r²SCAN+SOC single point with density of states (10 atoms, 147 k-points, 1,176-point k-mesh for the density of states): 28 s on 16 vCPUs (AMD EPYC).", "Together these used 21 vCPU-minutes."]}}